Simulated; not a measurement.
{"formula": "BaMgPtZn2", "space_group": "Imm2", "property": "electric field gradients and quadrupole couplings", "method": {"name": "r²SCAN", "program": "dft", "known_error": "These runs use's own PAW data, which differ from the ground state's."}, "notes": ["The gradients are for atoms at rest. Vzz is the tensor's principal value of largest size. A coupling is the size of eQVzz/h, for the isotope's tabulated quadrupole moment Q (Stone, IAEA, INDC(NDS)-0833, 2021). A site's number counts its element's sites in the structure's order.", "Spin–orbit coupling is left out, which can move the gradients at and beside Pt. In our tests it moved some heavy elements' by next to nothing, and Bi's in Bi₂Se₃ by over half.", "We haven't compared a gradient at Pt with measurement, so the known error doesn't cover it."], "caution": "Some of these results are doubtful; see the notes after them.", "structure": {"cell": {"a": 4.371, "b": 4.393, "c": 11.732}, "sites": [["Ba", "2a", 0, 0, 0], ["Mg", "2b", 0, 0.5, 0.2401], ["Pt", "2a", 0, 0, 0.6101], ["Zn", "2a", 0, 0, 0.3859], ["Zn", "2b", 0, 0.5, 0.7404]], "relaxed_in": "r²SCAN", "starting_structure": "a calculated one from the Alexandria database"}, "values": {"sites": {"Ba": {"Vzz_1e21_V_per_m2": 5.23, "asymmetry": 0.57, "isotope": "137Ba", "quadrupole_coupling_size_MHz": 29.9, "highest_NQR_line_MHz": 15.7}, "Mg": {"Vzz_1e21_V_per_m2": 0.94, "asymmetry": 0.96, "isotope": "25Mg", "quadrupole_coupling_size_MHz": 4.53, "highest_NQR_line_MHz": 1.21}, "Pt": {"Vzz_1e21_V_per_m2": -17.6, "asymmetry": 0.66, "Vzz_axis": "along c (towards a neighbouring Zn)"}, "Zn1": {"Vzz_1e21_V_per_m2": -5.69, "asymmetry": 0.03, "isotope": "67Zn", "quadrupole_coupling_size_MHz": 16.8, "highest_NQR_line_MHz": 5.03}, "Zn2": {"Vzz_1e21_V_per_m2": -2.83, "asymmetry": 0.74, "isotope": "67Zn", "quadrupole_coupling_size_MHz": 8.36, "highest_NQR_line_MHz": 2.31}}}, "ground_state": {"method": "r²SCAN", "program": "dft", "energy_above_hull_meV_per_atom": 75, "magnetic_order": "none"}, "notes_on_the_results": {"notes": ["By Löwdin's projections in the DFT code, Pt's d orbitals hold 9.37 electrons, and dxy + dx²−y² − (dxz + dyz)/2 − dz² is +0.01, with z along the axis of Vzz. These counts move charge from anions to cations, so they compare only between sites with like neighbours, and to about 0.03 electron. A positive imbalance makes Vzz more positive, but uneven p orbitals, which aren't counted, often outweigh it.", "The gradient at Pt is what is left of large parts that cancel.", "At Ba, Mg, Zn1 and Zn2, a coarser mesh of k-points may change the gradient by up to a quarter, or by 0.04 × 10²¹ V/m² where it is small.", "Where the asymmetry is near 1, Vzz's sign and axis say little."]}, "run_times": {"this_property": ["r²SCAN single point with electric field gradients (5 atoms, 3,840 k-points): 73 s on 4 vCPUs (Intel Xeon).", "r²SCAN single point with electric field gradients on a coarser k-mesh as a check (5 atoms, 1,728 k-points): 26 s on 4 vCPUs (Intel Xeon).", "r²SCAN single point (5 atoms, 864 k-points): 36 s on 4 vCPUs (AMD EPYC).", "Together these used 9.0 vCPU-minutes."]}}